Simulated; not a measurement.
{"formula": "MnBr4", "space_group": "P2/c", "property": "band gap", "method": {"name": "HSE06, without phonons or spin–orbit coupling", "program": "dft", "known_error": "In our tests on 44 magnetic insulators of 3d metals, HSE06 missed the measured gap, mostly an edge of absorption, by 0.7 eV on average, and was usually too wide."}, "notes": ["The least direct gap is taken within one spin.", "HSE06 can hold up moments and open a false gap in a compound that is really a metal, as many with one d electron or a mixed valence are.", "Coordinates of k are in the reciprocal axes of the conventional cell.", "The remaining notes are on the crystal's structure and ground state.", "r²SCAN+U+rVV10 can choose the wrong magnetic order, or give one to a crystal that really has none."], "caution": "The crystal's structure or ground state is in some doubt; see the notes after the results.", "structure": {"cell": {"a": 6.208, "b": 7.322, "c": 6.32, "beta": 108.43}, "sites": [["Mn", "2e", 0, 0.1363, 0.25], ["Br", "4g", 0.2347, 0.1183, 0.9953], ["Br", "4g", 0.2559, 0.3631, 0.4676]], "relaxed_in": "r²SCAN+U+rVV10 (U = 1.7 eV on Mn)", "starting_structure": "a calculated one from the Alexandria database"}, "values": {"band_gap_eV": 0.5, "gap_type": "indirect", "valence_top_at": "Γ", "conduction_bottom_at": "zone-boundary point k = (0.5, 0, 0)", "least_direct_gap_eV": 0.69, "least_direct_gap_at": "zone-boundary point k = (0.5, 0, 0)", "sizes_of_the_largest_moments_within_atomic_spheres_μB": {"Mn": 3.58, "Br": 0.16}}, "ground_state": {"method": "r²SCAN+U+rVV10", "program": "dft", "energy_above_hull_meV_per_atom": 164, "band_gap_eV": 0.0, "magnetic_order": "ferromagnetic", "kind_of_order_is_decided_in_this_method": false}, "notes_on_the_results": {"notes": ["Both edges belong to the majority spin.", "The remaining notes are on the crystal's structure and ground state.", "Another structure of this formula, one built by analogy with a form of TcBr₄, in space group Pbca, lies 8 meV per atom below the crystal.", "The crystal comes out as a metal with its U, which suits insulators: a U favours moments, and an order of charges or orbitals that would open a gap can be missed."]}, "run_times": {"this_property": ["HSE06 single point with band energies, 4 runs (10 atoms, 60 k-points, spin-polarised): from 62 s (bands at 12 k-points) to 1.8 min (bands at 10 k-points) on 16 vCPUs (Intel Xeon), summing to 5.6 min.", "PBEsol+U single point, 6 runs (10 atoms, 8 k-points, spin-polarised): 10 to 16 s each on 4 vCPUs (Intel Xeon), summing to 76 s.", "PBEsol+U search for the lowest filling of the orbitals (10 atoms, 8 k-points, spin-polarised, light settings): 8 s on 4 vCPUs (Intel Xeon).", "Together these used 95 vCPU-minutes."]}}